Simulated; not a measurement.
{"formula": "La4PtAgAu2", "space_group": "R-3m", "property": "electric field gradients and quadrupole couplings", "method": {"name": "r²SCAN", "program": "dft", "known_error": "These runs use's own PAW data, which differ from the ground state's."}, "notes": ["The gradients are for atoms at rest. Vzz is the tensor's principal value of largest size. A coupling is the size of eQVzz/h, for the isotope's tabulated quadrupole moment Q (Stone, IAEA, INDC(NDS)-0833, 2021). A site's number counts its element's sites in the structure's order.", "Spin–orbit coupling is left out, which can move the gradients at and beside Pt and Au. In our tests it moved some heavy elements' by next to nothing, and Bi's in Bi₂Se₃ by over half.", "We haven't compared a gradient at Pt with measurement, so the known error doesn't cover it."], "caution": "Some of these results are doubtful; see the notes after them.", "structure": {"cell": {"a": 5.306, "c": 26.001}, "sites": [["La", "6c", 0, 0, 0.1183], ["La", "6c", 0, 0, 0.3681], ["Pt", "3a", 0, 0, 0], ["Ag", "3b", 0, 0, 0.5], ["Au", "6c", 0, 0, 0.2395]], "relaxed_in": "r²SCAN", "starting_structure": "a calculated one from the Alexandria database"}, "values": {"sites": {"La1": {"Vzz_1e21_V_per_m2": -0.5, "asymmetry": 0.0, "isotope": "139La", "quadrupole_coupling_size_MHz": 2.49, "highest_NQR_line_MHz": 0.533}, "La2": {"Vzz_1e21_V_per_m2": -0.93, "asymmetry": 0.0, "isotope": "139La", "quadrupole_coupling_size_MHz": 4.66, "highest_NQR_line_MHz": 0.998}, "Pt": {"Vzz_1e21_V_per_m2": 8.02, "asymmetry": 0.0}, "Ag": {"Vzz_1e21_V_per_m2": -3.66, "asymmetry": 0.0}, "Au": {"Vzz_1e21_V_per_m2": 3.55, "asymmetry": 0.0, "Vzz_axis": "along c (towards a neighbouring La)", "isotope": "197Au", "quadrupole_coupling_size_MHz": 47.0, "highest_NQR_line_MHz": 23.5}}}, "ground_state": {"method": "r²SCAN", "program": "dft", "energy_above_hull_meV_per_atom": 60, "magnetic_order": "none"}, "notes_on_the_results": {"notes": ["At Au, a coarser mesh of k-points changes the gradient by 6%.", "By Löwdin's projections in the DFT code, Au's d orbitals hold 9.59 electrons, and dxy + dx²−y² − (dxz + dyz)/2 − dz² is 0.00, with z along the axis of Vzz. These counts move charge from anions to cations, so they compare only between sites with like neighbours, and to about 0.03 electron. A positive imbalance makes Vzz more positive, but uneven p orbitals, which aren't counted, often outweigh it.", "The gradient at Pt is what is left of large parts that cancel.", "The gradient at Au is less sure than the known error says. Those of linear gold(I) were 11 to 38% too small, and those of square-planar gold(III) up to 1.9 mm/s off, most of all where the measured one is near zero.", "At La1, La2, Pt and Ag, a coarser mesh of k-points may change the gradient by up to a quarter, or by 0.04 × 10²¹ V/m² where it is small."]}, "run_times": {"this_property": ["r²SCAN single point with electric field gradients (8 atoms, 2,048 k-points): 1.7 min on 4 vCPUs (Intel Xeon).", "r²SCAN single point with electric field gradients on a coarser k-mesh as a check (8 atoms, 864 k-points): 43 s on 4 vCPUs (Intel Xeon).", "r²SCAN single point (8 atoms, 500 k-points): 25 s on 4 vCPUs (AMD EPYC).", "Together these used 11 vCPU-minutes."]}}